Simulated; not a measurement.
{"formula": "La4MgGa3", "space_group": "P4/mmm", "property": "orbital make-up of the electronic states", "method": {"name": "r²SCAN, with Löwdin's projections of the states", "program": "our DFT code", "known_error": "In our tests on 61 crystals, our DFT code and VASP agreed within 0.05 eV on a centre and 1 point on a share nine times in ten, but another choice of orbitals often changes a share by 10 to 60% of itself, and typically moves a centre by 0.1 eV, or by 0.3 for an early metal's d and 0.7 for a metal's p."}, "notes": ["Our DFT code projects the states on free atoms' orbitals, made orthogonal by Löwdin's method, and our own script averages over energy, so counts and shares are approximate.", "A shell's centre is the mean energy of the middle 80% of its filled states, over all its element's atoms, and its marks are the means around their 10% and 90% points. Its count includes its share of the bonds, so a formally empty shell has one too.", "Energies are from the Fermi level, and states are counted down to −12 eV, or −17 for La 5d, Ga 4s and Ga 4p. A shell may have gaps between its marks, so its centre is a mean and needn't be a level. Weight in a distant band can pull a mark far out, and the centre too.", "Densities of states are of both spins, and are converged to about 5%, except beside narrow peaks and in dips. Those at the Fermi level are averaged over about 0.1 eV, so beside a steep edge they take in its tail.", "The rest of the states lies in shells that aren't named, such as most elements' outer s, or in no orbital, as between the atoms. Most metals' empty p shells aren't projected on, so their neighbours' counts and shares take in part of that weight.", "The d shell of La is wide enough to take in part of the neighbours' states, so its weight in the filled states and at the Fermi level can be too high.", "The f shell of La is empty in the free atom, so its count is mixed in from other states, and its weight in the filled states and at the Fermi level depends much on the projection."], "values": {"filled_shells": {"La 5d": {"electrons_per_atom": 2.3, "centre_eV": -1.64, "lower_mark_eV": -5.2, "upper_mark_eV": -0.2}, "La 4f": {"electrons_per_atom": 0.2, "centre_eV": -0.89, "lower_mark_eV": -3.1, "upper_mark_eV": -0.1}, "Ga 4s": {"electrons_per_atom": 1.2, "centre_eV": -5.82, "lower_mark_eV": -6.5, "upper_mark_eV": -4.3}, "Ga 4p": {"electrons_per_atom": 2.0, "centre_eV": -1.37, "lower_mark_eV": -3.0, "upper_mark_eV": -0.3}}, "states_at_the_fermi_level_per_eV_per_atom": 0.77, "mean_states_per_eV_per_atom_in_ranges_from_the_fermi_level": {"−1.5 to 0 eV": 0.84, "−0.3 to 0 eV": 0.89, "0 to 0.3 eV": 0.52, "0 to 1.5 eV": 1.01}, "shares_at_the_fermi_level_percent": {"La 5d": 64, "Ga 4p": 18, "La 4f": 7, "Ga 4s": 2, "the rest": 9}, "states_at_the_fermi_level_per_eV_per_atom_of_its_element": {"La 5d": 0.99, "La 4f": 0.11, "Ga 4s": 0.036, "Ga 4p": 0.38}}, "structure": {"cell": {"a": 5.378, "c": 7.68}, "sites": [["La", "4i", 0, 0.5, 0.2599], ["Mg", "1a", 0, 0, 0], ["Ga", "1b", 0, 0, 0.5], ["Ga", "1c", 0.5, 0.5, 0], ["Ga", "1d", 0.5, 0.5, 0.5]], "relaxed_in": "r²SCAN", "starting_structure": "a calculated one from the Alexandria database"}, "ground_state": {"method": "r²SCAN", "program": "our DFT code", "energy_above_hull_meV_per_atom": 79, "magnetic_order": "none"}, "notes_on_the_results": {"notes": ["Within 1.5 eV of the Fermi level the density of states, per eV and atom and averaged over about 0.1 eV, is highest (2.10) at +1.00 eV. It stays above half of that from +0.68 to +1.28 eV. Within 1.5 eV of the Fermi level it is lowest (0.33) at +0.45 eV."]}, "run_times": {"this_property": ["Our DFT code, r²SCAN single point with density of states (8 atoms, 245 k-points, 1,296-point k-mesh for the density of states): 15 s on 16 vCPUs (AMD EPYC)."]}}